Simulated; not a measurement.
{"series": "Ions by the loss of Me from GeMe2X2, in the gas", "what_changes": "the ligand X", "about": "These values are gathered from the members' own records, and the series may have further members that aren't given here. A pair of members is compared in the methods that have both. The methods disagree on it if two put it in opposite orders, each by more than any stated margin, and it's otherwise too close to tell if one is within that margin. Signs are counted likewise. A percentage is null where the mean size is within the margin. Agreement between methods doesn't show that they're right.", "quantities": [{"quantity": "the threshold at 0 K of dissociative attachment, with the electron on what is lost, in eV", "methods_and_checks": ["A threshold is the least energy that an electron has to bring for the parts at rest, with no barrier or resonance calculated, and a negative one means that the step gives out energy. Single points in PySCF, in a triple-zeta basis with diffuse functions (quadruple zeta for CCSD(T)), on ωB97X-D3(BJ) structures, with a shared spin–orbit shift and, unless the value is vertical, zero-point energy. A member may never have been made. Each ion has the lowest form that any start reached. Other isomers weren't searched for, and may lie lower. Thresholds of attachment aren't checked against measurements."], "members": [{"member": "e⁻ + GeH2Me2 → GeH2Me + CH3⁻ (X = H)", "ωB97M-V": 3.3, "PBE0-D3(BJ)": 3.35, "r²SCAN-D4": 3.23, "B2GP-PLYP-D3(BJ)": 3.38, "CCSD(T)": 3.33}, {"member": "e⁻ + GeMe2F2 → GeMeF2 + CH3⁻ (X = F)", "ωB97M-V": 3.43, "PBE0-D3(BJ)": 3.48, "r²SCAN-D4": 3.35, "B2GP-PLYP-D3(BJ)": 3.53, "CCSD(T)": 3.53}, {"member": "e⁻ + GeMe2Cl2 → GeMeCl2 + CH3⁻ (X = Cl)", "ωB97M-V": 3.32, "PBE0-D3(BJ)": 3.35, "r²SCAN-D4": 3.21, "B2GP-PLYP-D3(BJ)": 3.4, "CCSD(T)": 3.39}, {"member": "e⁻ + GeMe2Br2 → GeMeBr2 + CH3⁻ (X = Br)", "ωB97M-V": 3.24, "PBE0-D3(BJ)": 3.26, "r²SCAN-D4": 3.13, "B2GP-PLYP-D3(BJ)": 3.31, "CCSD(T)": 3.3}, {"member": "e⁻ + GeMe2I2 → GeMeI2 + CH3⁻ (X = I)", "ωB97M-V": 3.14, "PBE0-D3(BJ)": 3.16, "r²SCAN-D4": 3.01, "B2GP-PLYP-D3(BJ)": 3.2, "CCSD(T)": 3.18}, {"member": "e⁻ + GeMe2(NH2)2 → GeMe(NH2)2 + CH3⁻ (X = NH2, amido)", "ωB97M-V": 3.28, "PBE0-D3(BJ)": 3.29, "r²SCAN-D4": 3.13, "B2GP-PLYP-D3(BJ)": 3.34, "CCSD(T)": 3.34}, {"member": "e⁻ + GeMe2(OH)2 → GeMe(OH)2 + CH3⁻ (X = OH, hydroxo)", "ωB97M-V": 3.36, "PBE0-D3(BJ)": 3.39, "r²SCAN-D4": 3.25, "B2GP-PLYP-D3(BJ)": 3.44, "CCSD(T)": 3.44}, {"member": "e⁻ + GeMe2(OMe)2 → GeMe(OMe)2 + CH3⁻ (X = OMe, methoxo)", "ωB97M-V": 3.4, "PBE0-D3(BJ)": 3.41, "r²SCAN-D4": 3.26, "B2GP-PLYP-D3(BJ)": 3.46, "CCSD(T)": 3.47}], "agreement": {"margin": 0.05, "all methods": {"on_each_member's_sign": {"agree": 8, "disagree": 0}, "on_each_pair's_order": {"agree": 17, "disagree": 0, "too_close_to_tell": 11}}, "PBE0-D3(BJ) against ωB97M-V": {"on_each_member's_sign": {"agree": 8, "disagree": 0}, "on_each_pair's_order": {"agree": 20, "disagree": 0, "too_close_to_tell": 8}, "mean_difference": 0.0275, "mean_absolute_difference_as_percent_of_the_mean_size": 0.8, "mean_absolute_difference_in_changes_between_members_as_percent_of_their_mean_size": 16.8}, "r²SCAN-D4 against ωB97M-V": {"on_each_member's_sign": {"agree": 8, "disagree": 0}, "on_each_pair's_order": {"agree": 18, "disagree": 0, "too_close_to_tell": 10}, "mean_difference": -0.113, "mean_absolute_difference_as_percent_of_the_mean_size": 3.4, "mean_absolute_difference_in_changes_between_members_as_percent_of_their_mean_size": 29.8}, "B2GP-PLYP-D3(BJ) against ωB97M-V": {"on_each_member's_sign": {"agree": 8, "disagree": 0}, "on_each_pair's_order": {"agree": 21, "disagree": 0, "too_close_to_tell": 7}, "mean_difference": 0.0737, "mean_absolute_difference_as_percent_of_the_mean_size": 2.2, "mean_absolute_difference_in_changes_between_members_as_percent_of_their_mean_size": 14.6}, "CCSD(T) against ωB97M-V": {"on_each_member's_sign": {"agree": 8, "disagree": 0}, "on_each_pair's_order": {"agree": 20, "disagree": 0, "too_close_to_tell": 8}, "mean_difference": 0.0638, "mean_absolute_difference_as_percent_of_the_mean_size": 1.9, "mean_absolute_difference_in_changes_between_members_as_percent_of_their_mean_size": 23.6}}}, {"quantity": "the threshold at 0 K of dissociative ionisation, in eV", "methods_and_checks": ["A threshold is the least energy that an electron has to bring for the parts at rest, with no barrier or resonance calculated, and a negative one means that the step gives out energy. Single points in PySCF, in a triple-zeta basis with diffuse functions (quadruple zeta for CCSD(T)), on ωB97X-D3(BJ) structures, with a shared spin–orbit shift and, unless the value is vertical, zero-point energy. A member may never have been made. Each ion has the lowest form that any start reached. Other isomers weren't searched for, and may lie lower. The check that follows covers only the members that are marked as within it. On 16 measured thresholds of dissociative ionisation (of halomethanes, three hydrides and three carbonyls), ωB97M-V is off by a mean of 0.25 eV (2.1%), which passes the limit of 3% that was set beforehand, as do its trends."], "members": [{"member": "e⁻ + GeH2Me2 → GeH2Me⁺ + CH3 + 2 e⁻ (X = H)", "ωB97M-V": 10.59, "PBE0-D3(BJ)": 10.59, "r²SCAN-D4": 10.54, "B2GP-PLYP-D3(BJ)": 10.58, "CCSD(T)": 10.7}, {"member": "e⁻ + GeMe2F2 → GeMeF2⁺ + CH3 + 2 e⁻ (X = F)", "ωB97M-V": 11.74, "PBE0-D3(BJ)": 11.69, "r²SCAN-D4": 11.57, "B2GP-PLYP-D3(BJ)": 11.71, "CCSD(T)": 11.81}, {"member": "e⁻ + GeMe2Cl2 → GeMeCl2⁺ + CH3 + 2 e⁻ (X = Cl)", "ωB97M-V": 11.02, "PBE0-D3(BJ)": 10.95, "r²SCAN-D4": 10.83, "B2GP-PLYP-D3(BJ)": 10.98, "CCSD(T)": 11.09}, {"member": "e⁻ + GeMe2Br2 → GeMeBr2⁺ + CH3 + 2 e⁻ (X = Br)", "ωB97M-V": 10.77, "PBE0-D3(BJ)": 10.68, "r²SCAN-D4": 10.55, "B2GP-PLYP-D3(BJ)": 10.7, "CCSD(T)": 10.82}, {"member": "e⁻ + GeMe2I2 → GeMeI2⁺ + CH3 + 2 e⁻ (X = I)", "ωB97M-V": 10.42, "PBE0-D3(BJ)": 10.29, "r²SCAN-D4": 10.14, "B2GP-PLYP-D3(BJ)": 10.28, "CCSD(T)": 10.4}, {"member": "e⁻ + GeMe2(NH2)2 → GeMe(NH2)2⁺ + CH3 + 2 e⁻ (X = NH2, amido)", "ωB97M-V": 9.18, "PBE0-D3(BJ)": 9.11, "r²SCAN-D4": 9.0, "B2GP-PLYP-D3(BJ)": 9.12, "CCSD(T)": 9.25}, {"member": "e⁻ + GeMe2(OH)2 → GeMe(OH)2⁺ + CH3 + 2 e⁻ (X = OH, hydroxo)", "ωB97M-V": 10.33, "PBE0-D3(BJ)": 10.26, "r²SCAN-D4": 10.15, "B2GP-PLYP-D3(BJ)": 10.28, "CCSD(T)": 10.4}, {"member": "e⁻ + GeMe2(OMe)2 → GeMe(OMe)2⁺ + CH3 + 2 e⁻ (X = OMe, methoxo)", "ωB97M-V": 10.03, "PBE0-D3(BJ)": 9.95, "r²SCAN-D4": 9.81, "B2GP-PLYP-D3(BJ)": 9.92, "CCSD(T)": 10.05}], "agreement": {"margin": 0.05, "all methods": {"on_each_member's_sign": {"agree": 8, "disagree": 0}, "on_each_pair's_order": {"agree": 26, "disagree": 0, "too_close_to_tell": 2}}, "PBE0-D3(BJ) against ωB97M-V": {"on_each_member's_sign": {"agree": 8, "disagree": 0}, "on_each_pair's_order": {"agree": 27, "disagree": 0, "too_close_to_tell": 1}, "mean_difference": -0.07, "mean_absolute_difference_as_percent_of_the_mean_size": 0.7, "mean_absolute_difference_in_changes_between_members_as_percent_of_their_mean_size": 4.7}, "r²SCAN-D4 against ωB97M-V": {"on_each_member's_sign": {"agree": 8, "disagree": 0}, "on_each_pair's_order": {"agree": 26, "disagree": 0, "too_close_to_tell": 2}, "mean_difference": -0.186, "mean_absolute_difference_as_percent_of_the_mean_size": 1.8, "mean_absolute_difference_in_changes_between_members_as_percent_of_their_mean_size": 8.2}, "B2GP-PLYP-D3(BJ) against ωB97M-V": {"on_each_member's_sign": {"agree": 8, "disagree": 0}, "on_each_pair's_order": {"agree": 27, "disagree": 0, "too_close_to_tell": 1}, "mean_difference": -0.0637, "mean_absolute_difference_as_percent_of_the_mean_size": 0.6, "mean_absolute_difference_in_changes_between_members_as_percent_of_their_mean_size": 5.8}, "CCSD(T) against ωB97M-V": {"on_each_member's_sign": {"agree": 8, "disagree": 0}, "on_each_pair's_order": {"agree": 27, "disagree": 0, "too_close_to_tell": 1}, "mean_difference": 0.055, "mean_absolute_difference_as_percent_of_the_mean_size": 0.6, "mean_absolute_difference_in_changes_between_members_as_percent_of_their_mean_size": 5.0}}}, {"quantity": "the threshold at 0 K of dissociative attachment, with the electron on what remains, in eV", "methods_and_checks": ["A threshold is the least energy that an electron has to bring for the parts at rest, with no barrier or resonance calculated, and a negative one means that the step gives out energy. Single points in PySCF, in a triple-zeta basis with diffuse functions (quadruple zeta for CCSD(T)), on ωB97X-D3(BJ) structures, with a shared spin–orbit shift and, unless the value is vertical, zero-point energy. A member may never have been made. Each ion has the lowest form that any start reached. Other isomers weren't searched for, and may lie lower. Thresholds of attachment aren't checked against measurements."], "members": [{"member": "e⁻ + GeH2Me2 → GeH2Me⁻ + CH3 (X = H)", "ωB97M-V": 1.95, "PBE0-D3(BJ)": 1.95, "r²SCAN-D4": 1.76, "B2GP-PLYP-D3(BJ)": 2.01, "CCSD(T)": 1.98}, {"member": "e⁻ + GeMe2F2 → GeMeF2⁻ + CH3 (X = F)", "ωB97M-V": 0.96, "PBE0-D3(BJ)": 1.03, "r²SCAN-D4": 0.87, "B2GP-PLYP-D3(BJ)": 1.03, "CCSD(T)": 1.07}, {"member": "e⁻ + GeMe2Cl2 → GeMeCl2⁻ + CH3 (X = Cl)", "ωB97M-V": 0.46, "PBE0-D3(BJ)": 0.51, "r²SCAN-D4": 0.33, "B2GP-PLYP-D3(BJ)": 0.51, "CCSD(T)": 0.53}, {"member": "e⁻ + GeMe2Br2 → GeMeBr2⁻ + CH3 (X = Br)", "ωB97M-V": 0.28, "PBE0-D3(BJ)": 0.32, "r²SCAN-D4": 0.15, "B2GP-PLYP-D3(BJ)": 0.33, "CCSD(T)": 0.33}, {"member": "e⁻ + GeMe2I2 → GeMeI2⁻ + CH3 (X = I)", "ωB97M-V": 0.07, "PBE0-D3(BJ)": 0.11, "r²SCAN-D4": -0.06, "B2GP-PLYP-D3(BJ)": 0.14, "CCSD(T)": 0.12}, {"member": "e⁻ + GeMe2(NH2)2 → GeMe(NH2)2⁻ + CH3 (X = NH2, amido)", "ωB97M-V": 1.93, "PBE0-D3(BJ)": 1.98, "r²SCAN-D4": 1.77, "B2GP-PLYP-D3(BJ)": 1.96, "CCSD(T)": 1.96}, {"member": "e⁻ + GeMe2(OH)2 → GeMe(OH)2⁻ + CH3 (X = OH, hydroxo)", "ωB97M-V": 1.53, "PBE0-D3(BJ)": 1.59, "r²SCAN-D4": 1.4, "B2GP-PLYP-D3(BJ)": 1.58, "CCSD(T)": 1.6}, {"member": "e⁻ + GeMe2(OMe)2 → GeMe(OMe)2⁻ + CH3 (X = OMe, methoxo)", "ωB97M-V": 1.41, "PBE0-D3(BJ)": 1.45, "r²SCAN-D4": 1.25, "B2GP-PLYP-D3(BJ)": 1.47, "CCSD(T)": 1.49}], "agreement": {"margin": 0.05, "all methods": {"on_each_member's_sign": {"agree": 7, "disagree": 1}, "on_each_pair's_order": {"agree": 27, "disagree": 0, "too_close_to_tell": 1}}, "PBE0-D3(BJ) against ωB97M-V": {"on_each_member's_sign": {"agree": 8, "disagree": 0}, "on_each_pair's_order": {"agree": 27, "disagree": 0, "too_close_to_tell": 1}, "mean_difference": 0.0438, "mean_absolute_difference_as_percent_of_the_mean_size": 4.1, "mean_absolute_difference_in_changes_between_members_as_percent_of_their_mean_size": 2.5}, "r²SCAN-D4 against ωB97M-V": {"on_each_member's_sign": {"agree": 7, "disagree": 1}, "on_each_pair's_order": {"agree": 27, "disagree": 0, "too_close_to_tell": 1}, "mean_difference": -0.14, "mean_absolute_difference_as_percent_of_the_mean_size": 13.0, "mean_absolute_difference_in_changes_between_members_as_percent_of_their_mean_size": 3.7}, "B2GP-PLYP-D3(BJ) against ωB97M-V": {"on_each_member's_sign": {"agree": 8, "disagree": 0}, "on_each_pair's_order": {"agree": 27, "disagree": 0, "too_close_to_tell": 1}, "mean_difference": 0.055, "mean_absolute_difference_as_percent_of_the_mean_size": 5.1, "mean_absolute_difference_in_changes_between_members_as_percent_of_their_mean_size": 1.7}, "CCSD(T) against ωB97M-V": {"on_each_member's_sign": {"agree": 8, "disagree": 0}, "on_each_pair's_order": {"agree": 27, "disagree": 0, "too_close_to_tell": 1}, "mean_difference": 0.0613, "mean_absolute_difference_as_percent_of_the_mean_size": 5.7, "mean_absolute_difference_in_changes_between_members_as_percent_of_their_mean_size": 3.6}}}]}